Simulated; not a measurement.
{"film": "Mo", "face": "Mo(321)", "precursor": "Mo(CH2CHCH2)Cp(CO)2", "co_reactants": ["H2"], "abbreviations": {"CpH": "cyclopentadiene, C5H6", "Cp": "cyclopentadienyl, C5H5"}, "about": "A calculated cycle of thermal atomic layer deposition (ALD), in growth on one face of the film itself, so it says nothing of nucleation on another material. Its values are calculated, and use a measurement only where they say so. The precursor and the process may never have been tried, and volatility wasn't calculated. * marks an adsorbed species, (g) a gas and (s) a solid. Formulas show which atoms are joined, and no multiple bonds.", "caveat": "In rev-vdW-DF2's tests of this slab with Cl, CO and an adatom, a finer k-mesh than the energies' moved an energy of adsorption by up to 0.02 eV (0.9%), a wider cell (where the site was the same) by 0.010 eV (0.5%), and more held layers by 0.007 eV (0.4%), where the percentages are of those energies' mean size.", "series": ["Thermal ALD on Mo(321) with H2, in which the metal's precursor changes", "Thermal ALD on Mo(321) from Mo(CH2CHCH2)Cp(CO)2, in which the co-reactant changes", "Thermal ALD from Mo(CH2CHCH2)Cp(CO)2 and H2, in which the film or its face changes"], "conditions": "Mo(CH2CHCH2)Cp(CO)2 at 10 Pa for 2 s, then H2 at 100 Pa for 10 s, each followed by 5 s in vacuum.", "method": {"slab": "The slab was cut from the crystal at rev-vdW-DF2's lattice (a = 3.149 Å), and is 8.2 Å thick, with its lowest 45% of atoms held. It has narrow (110) terraces, between close-packed steps.", "dft": "Plane-wave PAW DFT in our DFT code. Each adsorbed fragment and each step was calculated alone on a slab about 11 to 14 Å wide. Learned potentials proposed poses and paths, and rev-vdW-DF2 gave the structures and the adsorbates' harmonic vibrations. r²SCAN+rVV10, optB88-vdW and RPBE are single points on those. optB88-vdW is close kin to rev-vdW-DF2, so their agreement shows little. RPBE has no dispersion, and can leave a molecule unbound on those structures, which acts as a false barrier to its landing, so its kinetics means little for bulky precursors.", "network": "The steps were listed by rule: the loss of each ligand, the scissions of small fragments, chosen transfers of H and of ligands, and the ways to volatile products. A step outside that list may be faster. A metal complex or silane that any of our cycles doses is taken only in the pose in which it lands, even where a step makes it on the face. Some have a form that is lower by 0.2 to about 2 eV, so such a step can be far too slow. A larger ligand breaks down only by the one or two routes that a rough search with the learned potential PET-MAD found easiest, and takes H in one order. That choice matters: for one Ru precursor, adding other cycles' carbon fragments cut the growth 7 to 600 times, and the precursor's own deposition thousands of times.", "rates": "Harmonic transition-state theory, on the adsorbates' own modes less a saddle's lowest, with those under 50 cm⁻¹ raised to that, and ideal gases with their full entropy. There's no tunnelling, and equivalent paths count once. Diffusion and a molecule's landing in its adsorbed state are assumed to have no barrier. An atom joins or leaves a solid, with no barrier, as a bare adatom. On a flat face a lone one usually lies well above the solid, so the last ligand may leave more easily at a real step or island. A metal atom can also do so with one of the face's O, as at a kink, and in a further run with one halogen. Either can give etching, which may or may not be real. Where DFT's layers of a compound film's own elements, or of Al or Zn, gather into islands, atoms also pass straight between those and the solids, which can speed etching as well as growth, though a step's values are a lone adatom's. Other atoms first have to leave theirs.", "simulation": "Our own mean-field rate equations, with 15 sites a nm² and nothing fitted to measurements, ran from the clean face for up to 100 cycles. Residues can go on building up for thousands, so even a growth that isn't marked as still changing may later fall, or stop. By-products never return, one with a metal, Si or B but no C or H leaves no faster than its vapour pressure in that functional allows (where it isn't also a reactant, and the calculated solids and 100 Pa of O2 can make it up; RPBE's is often many powers of ten above the others', and can give false etching), and the face keeps its structure. In a cycle, residues stay on top and block the face, and a solid that their chemical potentials favour is only noted. The precursor was also run by itself, on the steps that all its cycles on this face share, and once more with its metal's carbides, nitrides, oxides and phosphides free to grow and one atomic layer of the film within reach. Any carbon of its own can also become graphite, with no barrier, in a third such run, and in no other. In those three its own O, and its N except on a nitride, are crowded as its other fragments are. No other solid has a surface of its own, so the model can miss the growth of an oxide that ends a real window. The cycles ended sooner only where they repeated exactly, or were very slow to integrate. Any others are marked as still changing if their deposit varied by over 5% plus 0.005 atoms a nm² in the last 30, unless they swing. A swing's mean can depend on the time steps. Bare foreign adatoms that are under 1e-20 a site name no solid, unless the face also holds islands of them, or bare carbon chains.", "crowding": "A fragment's binding weakens as in DFT's layers of it, or of one with the same two or more atoms other than H, and steeply beyond the densest, which a small cell can make too sharp for a large ligand. Any other, and NH3, is raised by the layer's spreading pressure times its van der Waals footprint, and if it's volatile by at most its binding. Any attraction in DFT's layers is left out, unless single atoms gather into islands. A gas with a calculated vapour pressure counts as volatile above 1e-4 Pa, a sharp switch that can itself start or stop the growth. Only this cycle's own layers lend their curves, so another cycle on this face may crowd the same fragment differently. A molecule that may lie on top of the layer takes almost no room, so one that evaporates slowly can pile up past a layer. A metal complex's saddle is raised as its reactants are, and any other by the mean of its two sides. There are no hydrogen bonds between unlike species, so NH3 and H2O are hindered too much. In 5678 of our rev-vdW-DF2 calculations of a fragment or a saddle in a layer of another, made after this rule was chosen, the mean rise was 0.52 eV, and 0.80 eV by this rule, whose mean error was 0.50 eV (77% of the rises' mean size). 40% of those layers were of O, CO, Cl or F, and 75% on pure metals. A full layer can jam, since a step's products need their whole size in it, which can give a false lack of growth. Growth can be very sensitive to those sizes: making one residue 7% smaller cut one cycle's a hundredfold, and giving fragments that differ only in H their own sizes, in place of one, moved some onsets by over 200 K, in several functionals alike. The model also assumes that H crowds only H, that bare metal atoms crowd only each other, that a co-reactant's own O, N, halogen, Si, B, Al or Zn species crowd only each other (but for O beside a halide or oxide precursor), and that all the rest crowd each other. In DFT's layers those groups do crowd each other. The assumption stands in for a real layer's defects and for reactions on top of it, so the groups' amounts can add up to more than a real face holds. One further run has a single group. Where a layer was calculated in two cells, and its lone fragment binds more strongly in the wider one than in the narrower, that gain is left out, as is any smaller repulsion."}, "checks_against_measurements": ["This model missed our pass mark against published processes (70% of each outcome right, and temperatures within 50 K, better than guessing their median and 75% in order). So did an earlier version, whose cases guided its changes. It ran at its own doses, on flat faces, and is fitted to no case, but wasn't built blind to any. Growth counted, self-limited or not, at any temperature that the paper tried, unless one foreign solid stayed favoured. The figures are rev-vdW-DF2's. Its new cases are too few for a pass. Of 6 processes that grew the metal, it grew it in 3, but all of those are just old cases with one more dose. In 6 that grew an oxide or a nitride, it grew no metal, but nothing else either. For 7 precursors, its temperatures of decomposition were a mean 219 K from the published ones (42% of the absolute temperature; +162 K with its sign), or 120 K (23%; +40 K) if their carbon can become graphite, against 85 K for guessing their median. Many of the published ones are only upper bounds, and one is disputed. On the old cases, which are no test of the changes, it grew the metal in 19 of the 24 that did (RPBE in 4, and rev-vdW-DF2 in 2 if every adsorbate crowds every other), and wrongly in 3 of the 11 that didn't. It was off by 78 K (16%; +58 K) in 18 lowest reported temperatures of growth, against 47 K for guessing, and by 267 K (50%; +255 K) in 8 of decomposition, or 126 K (24%; +37 K) with graphite, against 86 K. Temperatures outside 50 to 650 °C count as those ends, and without graphite 9 of the 15 precursors didn't decompose below 650 °C. Most of the processes that grew the metal burn the ligands of Ru, Rh or Ir, and none confirms the model's growth from a chloride, or of a silicide or an aluminide.", "Against the tabulated enthalpies of 26 whole reactions of 12 precursors (halides, carbonyls and RuO₄), for each molecule of precursor, the mean absolute error was 1.57 eV (47% of the mean size) in rev-vdW-DF2, 1.59 (47%) in r²SCAN+rVV10, 1.94 (57%) in optB88-vdW and 1.76 (52%) in RPBE. Every one was too far uphill in every method, so the methods' spread doesn't show this error. VASP repeated three of them in all but RPBE, and was a further 0.05 to 0.36 eV uphill (2% to 13% of the error). In rev-vdW-DF2, 93 differences between them of over 0.3 eV (5.1 on average) were 15% off, and 95% had the right sign. So rev-vdW-DF2 missed our pass mark (0.5 eV and 15%). For 3 that burn two precursors' ligands, the mean absolute error was 5.53 eV (8.9% of the mean size) in rev-vdW-DF2, 4.46 (7.1%) in r²SCAN+rVV10, 5.67 (9.1%) in optB88-vdW and 4.88 (7.8%) in RPBE. So rev-vdW-DF2 missed our pass mark (the same).", "Against 15 barriers of small molecules on Ru, Rh, Ir and NiAl, derived from measurements (three are those of functionals that match molecular beams, one of them RPBE), the mean absolute error was 0.41 eV (46% of the mean size) in rev-vdW-DF2, 0.50 (55%) in r²SCAN+rVV10, 0.35 (39%) in optB88-vdW and 0.16 (18%) in RPBE. On average rev-vdW-DF2 put the 7 from the gas 0.56 eV (77%) too low, the 5 splittings on the surface 0.29 eV (31%) too low and the 3 recombinations 0.28 eV (22%) too high. In rev-vdW-DF2, 29 differences between them of over 0.2 eV (0.87 on average) were 58% off, and 86% had the right sign. So rev-vdW-DF2 missed our pass mark (0.2 eV and 25%, with differences under 50% off and 85% right in sign). RPBE met it. Trends between faces are barely tested. No measured case had a halogen, a precursor or a large ligand, or was on Mo or a silicide.", "Against 9 binding energies of H, O and small molecules on Ru, Rh and Ir, derived from measurements, the mean absolute error was 0.33 eV (29% of the mean size) in rev-vdW-DF2, 0.49 (43%) in r²SCAN+rVV10, 0.33 (29%) in optB88-vdW and 0.29 (25%) in RPBE. In rev-vdW-DF2, all of them were too strong. RPBE's error is mostly that of NH₃ and two alkanes, which it binds too weakly or not at all. In rev-vdW-DF2, 7 differences between them of over 0.2 eV (0.61 on average) were 25% off, and 100% had the right sign. So rev-vdW-DF2 missed our pass mark (0.2 eV and 25%, with differences under 50% off and 85% right in sign). Trends between faces are barely tested. No measured case had a halogen, a precursor or a large ligand, or was on Mo or a compound."], "this_network": {"fragments": 67, "steps": {"with a saddle": 102, "with no saddle on their lowest proposed path": 2, "with an estimated top": 1}, "layers": 13}, "how_steps_are_given": "Each functional's list is the reaction energy and the barrier (electronic, in eV), and log10 of the rate constant per second at 200, 300 and 400 °C. All are for the bare face, and count from reactants that lie apart, so crowding changes them. A rate is the constant times each reactant's coverage, and a landing's is for one site at its dose's pressure. The bonds and the prefactor are rev-vdW-DF2's, and the prefactor goes with the electronic barrier at 300 °C. The lists of fastest steps rank only scissions, chosen transfers and desorption, and not additions or most other reverse steps, which may be faster.", "cycle": {"simulation": "rev-vdW-DF2's at 500 °C", "outcome": "self-limited growth, with solid C favoured", "its last cycle's balance for each Mo atom, to two figures, without traces but with side reactions, which an endless supply of gas can make huge": "Mo(CH2CHCH2)Cp(CO)2(g) → Mo(s) + 0.99 CH2CCH2(g) + 2.4 C2H2(g) + 2 CO(g) + 0.35 H2(g) + 0.059 CH4(g)", "doubt": "For its gases to leave at 500 °C, the model's crowding has to weaken their binding: C2H2's by at least 1.1 eV. On a real face they may stay, or react in another way.", "route": "One closed route along that cycle's net flows, for one unit of Mo. Others run beside it, so its net reaction needn't be the balance. On balance this route takes up no H2.", "net": {"reaction": "Mo(CH2CHCH2)Cp(CO)2(g) → Mo(s) + CH2CCH2(g) + 5/2 C2H2(g) + 2 CO(g) + 1/2 H2(g)", "electronic energy, and free energy at 200, 300 and 400 °C with each gas at 1 bar, in eV": {"rev-vdW-DF2": [8.97, 4.63, 3.83, 3.04], "r²SCAN+rVV10": [9.51, 5.17, 4.37, 3.57], "optB88-vdW": [8.76, 4.42, 3.62, 2.83], "RPBE": [7.9, 3.56, 2.76, 1.97]}, "agreement": "The functionals agree on the sign at 300 °C, where they differ by up to 1.61 eV, or 44% of its mean size.", "by_other_methods": {"about": "Enthalpy at 298 K, partly from measurement. The gases and the solid's free atoms are in each method, in Gaussians, with rev-vdW-DF2's vibrations. The atoms condense by their elements' measured enthalpies of sublimation (CRC Handbook, 2000), and a compound forms from its elements in rev-vdW-DF2. It has no spin–orbit coupling, whose lowering of a heavy atom would put deposition further downhill. No rate or simulation uses it. Against the tabulated enthalpies of 12 reductions of gaseous halides and oxides by H₂, the mean absolute error was 0.46 eV (20% of the mean size) in ωB97M-V, 0.55 (23%) in ωB97M(2) and 0.35 (15%) in CCSD(T). So ωB97M-V missed our pass mark (0.5 eV and 15%). On the 26 reactions by which the slabs' methods were checked, the mean absolute error was 0.72 eV (21% of the mean size) in ωB97M-V, 0.85 (25%) in ωB97M(2) and 0.32 (9.4%) in CCSD(T). On the 3 that burn ligands, the mean absolute error was 1.68 eV (2.7% of the mean size) in ωB97M-V, 1.68 (2.7%) in ωB97M(2) and 0.32 (2.1%) in CCSD(T) (on the 1 that gave a value). No scored case had Rh or Ir.", "enthalpy_at_25_°C_eV": {"CCSD(T)": 7.03, "ωB97M-V": 6.79, "ωB97M(2)": 7.58}}}, "doses": [{"dose": "Mo(CH2CHCH2)Cp(CO)2", "sum": "Mo(CH2CHCH2)Cp(CO)2(g) → Mo(s) + CH2CCH2(g) + 2 CO(g) + 3 H2(g) + 5/2 C2*", "steps": [{"step": "Mo(CH2CHCH2)Cp(CO)2(g) → Mo(CH2CHCH2)Cp(CO)2*", "rev-vdW-DF2": [-5.69, 0.0, 3.7, 3.7, 3.6], "r²SCAN+rVV10": [-6.36, 0.0, 3.7, 3.7, 3.6], "optB88-vdW": [-5.18, 0.0, 3.7, 3.7, 3.6], "RPBE": [-2.35, 0.0, 3.7, 3.7, 3.6]}, {"step": "Mo(CH2CHCH2)Cp(CO)2* → MoCp(CO)2* + CH2CHCH2*", "note": "Its top is the highest of several saddles.", "rev-vdW-DF2": [-1.09, 0.64, 6.8, 7.9, 8.7], "r²SCAN+rVV10": [-1.23, 0.64, 6.7, 7.8, 8.6], "optB88-vdW": [-1.26, 0.6, 7.2, 8.2, 8.9], "RPBE": [-1.69, 0.71, 6.0, 7.3, 8.1], "bonds_at_the_saddle": "Mo–C 2.42 Å", "log10_prefactor": 13.5}, {"step": "MoCp(CO)2* → MoCp(CO)* + CO*", "rev-vdW-DF2": [-0.33, 0.22, 10.2, 10.7, 11.0], "r²SCAN+rVV10": [-0.35, 0.21, 10.3, 10.7, 11.0], "optB88-vdW": [-0.35, 0.2, 10.4, 10.8, 11.1], "RPBE": [-0.47, 0.18, 10.6, 11.0, 11.2], "bonds_at_the_saddle": "Mo–C 2.88 Å", "log10_prefactor": 12.6}, {"step": "MoCp(CO)* → Mo(Cp)* + CO*", "rev-vdW-DF2": [0.47, 0.77, 6.1, 7.2, 8.0], "r²SCAN+rVV10": [0.53, 0.83, 5.4, 6.6, 7.5], "optB88-vdW": [0.65, 0.95, 4.2, 5.6, 6.7], "RPBE": [0.91, 1.31, 0.3, 2.4, 3.9], "bonds_at_the_saddle": "Mo–C 2.83 Å", "log10_prefactor": 13.9}, {"step": "Mo(Cp)* → Mo(cyclo[CCHCHCHCH])* + H*", "rev-vdW-DF2": [-0.52, 0.48, 9.5, 10.2, 10.7], "r²SCAN+rVV10": [-0.58, 0.54, 8.8, 9.7, 10.2], "optB88-vdW": [-0.55, 0.51, 9.2, 9.9, 10.5], "RPBE": [-0.54, 0.54, 8.9, 9.7, 10.3], "bonds_at_the_saddle": "C–H 1.61 Å", "log10_prefactor": 14.4}, {"step": "Mo(cyclo[CCHCHCHCH])* → Mo* + cyclo[CCHCHCHCH]*", "rev-vdW-DF2": [0.09, 0.52, 6.5, 7.6, 8.4], "r²SCAN+rVV10": [0.08, 0.54, 6.3, 7.5, 8.3], "optB88-vdW": [-0.08, 0.36, 8.2, 9.0, 9.6], "RPBE": [-0.39, 0.11, 10.9, 11.3, 11.5], "bonds_at_the_saddle": "Mo–C 2.69 Å", "log10_prefactor": 12.2}, {"step": "cyclo[CCHCHCHCH]* → CHCHCHCHC*", "rev-vdW-DF2": [-0.5, 1.06, 3.4, 5.1, 6.3], "r²SCAN+rVV10": [-0.57, 1.11, 2.9, 4.7, 6.0], "optB88-vdW": [-0.32, 1.24, 1.4, 3.5, 4.9], "RPBE": [0.07, 1.59, -2.3, 0.4, 2.3], "bonds_at_the_saddle": "C–C 1.92 Å", "log10_prefactor": 14.4}, {"step": "CHCHCHCHC* → CHCHC* + C2H2*", "rev-vdW-DF2": [-0.55, 0.79, 5.2, 6.6, 7.6], "r²SCAN+rVV10": [-0.65, 0.81, 5.0, 6.4, 7.4], "optB88-vdW": [-0.61, 0.78, 5.3, 6.7, 7.6], "RPBE": [-0.88, 0.73, 5.9, 7.2, 8.1], "bonds_at_the_saddle": "C–C 1.94 Å", "log10_prefactor": 13.6}, {"step": "CH2CHCH2* → CH2CCH2* + H*", "rev-vdW-DF2": [-0.14, 0.88, 5.3, 6.6, 7.5], "r²SCAN+rVV10": [-0.19, 0.92, 4.9, 6.2, 7.2], "optB88-vdW": [0.03, 1.03, 3.7, 5.3, 6.4], "RPBE": [0.24, 1.26, 1.2, 3.2, 4.7], "bonds_at_the_saddle": "C–H 1.67 Å", "log10_prefactor": 14.3}, {"step": "CH2CCH2* → CH2CCH2(g)", "rev-vdW-DF2": [3.04, 3.04, -15.0, -9.3, -5.3], "r²SCAN+rVV10": [3.38, 3.38, -18.5, -12.2, -7.8], "optB88-vdW": [2.8, 2.8, -12.4, -7.1, -3.5], "RPBE": [1.86, 1.86, -2.4, 1.1, 3.6], "log10_prefactor": 17.5}, {"step": "CHCHC* → CHC* + CH*", "rev-vdW-DF2": [-0.34, 0.89, 4.5, 6.1, 7.2], "r²SCAN+rVV10": [-0.42, 0.95, 3.9, 5.5, 6.7], "optB88-vdW": [-0.24, 1.05, 2.9, 4.7, 6.0], "RPBE": [-0.14, 1.14, 2.0, 3.9, 5.4], "bonds_at_the_saddle": "C–C 1.87 Å", "log10_prefactor": 13.9}, {"step": "C2H2* → CHC* + H*", "rev-vdW-DF2": [-0.31, 0.71, 7.3, 8.4, 9.2], "r²SCAN+rVV10": [-0.37, 0.75, 6.9, 8.1, 8.9], "optB88-vdW": [-0.28, 0.79, 6.4, 7.7, 8.6], "RPBE": [-0.19, 0.89, 5.4, 6.8, 7.9], "bonds_at_the_saddle": "C–H 1.55 Å", "log10_prefactor": 14.6}, {"step": "CHC* → C2* + H*", "times": "2", "rev-vdW-DF2": [-0.21, 0.73, 6.6, 7.7, 8.6], "r²SCAN+rVV10": [-0.31, 0.73, 6.5, 7.7, 8.5], "optB88-vdW": [-0.24, 0.76, 6.2, 7.4, 8.3], "RPBE": [-0.24, 0.77, 6.1, 7.3, 8.2], "bonds_at_the_saddle": "C–H 1.43 Å", "log10_prefactor": 14.1}, {"step": "CO* → CO(g)", "times": "2", "rev-vdW-DF2": [2.23, 2.23, -7.3, -3.2, -0.4], "r²SCAN+rVV10": [2.42, 2.42, -9.3, -4.9, -1.8], "optB88-vdW": [2.12, 2.12, -6.1, -2.3, 0.4], "RPBE": [1.59, 1.59, -0.5, 2.4, 4.4], "log10_prefactor": 16.4}, {"step": "CH* → C* + H*", "rev-vdW-DF2": [-0.18, 0.76, 6.0, 7.2, 8.1], "r²SCAN+rVV10": [-0.26, 0.78, 5.8, 7.1, 8.0], "optB88-vdW": [-0.19, 0.8, 5.6, 6.9, 7.9], "RPBE": [-0.2, 0.76, 6.0, 7.2, 8.1], "bonds_at_the_saddle": "C–H 1.55 Å", "log10_prefactor": 13.9}, {"step": "2 C* → C2*", "times": "1/2", "rev-vdW-DF2": [-0.3, 1.32, -0.6, 1.9, 3.6], "r²SCAN+rVV10": [-0.34, 1.4, -1.5, 1.1, 3.0], "optB88-vdW": [-0.32, 1.34, -0.8, 1.7, 3.5], "RPBE": [-0.36, 1.28, -0.1, 2.2, 3.9], "bonds_at_the_saddle": "C–C 1.97 Å", "log10_prefactor": 13.5}, {"step": "2 H* → H2*", "times": "3", "rev-vdW-DF2": [1.09, 1.13, 1.6, 3.8, 5.3], "r²SCAN+rVV10": [1.22, 1.23, 0.1, 2.6, 4.3], "optB88-vdW": [1.1, 1.15, 1.4, 3.6, 5.1], "RPBE": [1.1, 1.13, 1.5, 3.7, 5.2], "bonds_at_the_saddle": "H–H 1.11 Å", "log10_prefactor": 13.7}, {"step": "H2* → H2(g)", "times": "3", "rev-vdW-DF2": [0.44, 0.44, 10.3, 11.0, 11.5], "r²SCAN+rVV10": [0.57, 0.57, 8.9, 9.9, 10.5], "optB88-vdW": [0.41, 0.41, 10.6, 11.3, 11.8], "RPBE": [0.27, 0.27, 12.1, 12.5, 12.8], "log10_prefactor": 14.9}, {"step": "Mo* → Mo(s)", "reaction_energy_eV": {"rev-vdW-DF2": -0.52, "r²SCAN+rVV10": -0.58, "optB88-vdW": -0.5, "RPBE": -0.5}}]}, {"dose": "H2", "sum": "5/2 H2(g) + 5/2 C2* → 5/2 C2H2(g)", "steps": [{"step": "H2(g) → H2*", "times": "5/2", "rev-vdW-DF2": [-0.44, 0.0, 5.8, 5.7, 5.7], "r²SCAN+rVV10": [-0.57, 0.0, 5.8, 5.7, 5.7], "optB88-vdW": [-0.41, 0.0, 5.8, 5.7, 5.7], "RPBE": [-0.27, 0.0, 5.8, 5.7, 5.7]}, {"step": "H2* → 2 H*", "times": "5/2", "rev-vdW-DF2": [-1.09, 0.04, 13.0, 13.1, 13.1], "r²SCAN+rVV10": [-1.22, 0.01, 13.0, 13.1, 13.1], "optB88-vdW": [-1.1, 0.05, 13.0, 13.1, 13.1], "RPBE": [-1.1, 0.03, 13.0, 13.1, 13.1], "bonds_at_the_saddle": "H–H 1.11 Å", "log10_prefactor": 13.4}, {"step": "C2* + H* → CHC*", "times": "5/2", "rev-vdW-DF2": [0.21, 0.93, 3.1, 4.8, 6.0], "r²SCAN+rVV10": [0.31, 1.04, 2.0, 3.9, 5.2], "optB88-vdW": [0.24, 1.0, 2.4, 4.3, 5.6], "RPBE": [0.24, 1.01, 2.3, 4.1, 5.5], "bonds_at_the_saddle": "C–H 1.43 Å", "log10_prefactor": 13.0}, {"step": "CHC* + H* → C2H2*", "times": "5/2", "rev-vdW-DF2": [0.31, 1.02, 2.6, 4.5, 5.8], "r²SCAN+rVV10": [0.37, 1.12, 1.6, 3.6, 5.1], "optB88-vdW": [0.28, 1.07, 2.1, 4.0, 5.4], "RPBE": [0.19, 1.08, 2.0, 4.0, 5.4], "bonds_at_the_saddle": "C–H 1.55 Å", "log10_prefactor": 13.4}, {"step": "C2H2* → C2H2(g)", "times": "5/2", "rev-vdW-DF2": [3.84, 3.84, -23.5, -16.4, -11.5], "r²SCAN+rVV10": [4.17, 4.17, -27.1, -19.4, -14.0], "optB88-vdW": [3.67, 3.67, -21.8, -15.0, -10.3], "RPBE": [3.15, 3.15, -16.2, -10.4, -6.4], "log10_prefactor": 17.3}]}]}, "competing_reactions": {"fastest_steps_of_each_reactant_and_ligand": {"Mo(CH2CHCH2)Cp(CO)2*": [{"step": "Mo(CH2CHCH2)Cp(CO)2* → Mo(CH2CHCH2)Cp(CO)* + CO*", "rev-vdW-DF2": [-0.7, 0.5, 8.3, 9.2, 9.9], "r²SCAN+rVV10": [-0.9, 0.5, 8.2, 9.1, 9.8], "optB88-vdW": [-0.75, 0.46, 8.7, 9.5, 10.1], "RPBE": [-1.03, 0.37, 9.6, 10.3, 10.8], "bonds_at_the_saddle": "Mo–C 3.07 Å", "log10_prefactor": 13.6}, {"step": "Mo(CH2CHCH2)Cp(CO)2* → Mo(CH2CHCH2)(CO)2* + (Cp)*", "rev-vdW-DF2": [-1.44, 0.53, 8.3, 9.2, 9.8], "r²SCAN+rVV10": [-1.68, 0.59, 7.6, 8.6, 9.3], "optB88-vdW": [-1.57, 0.51, 8.4, 9.3, 9.9], "RPBE": [-2.06, 0.44, 9.2, 9.9, 10.5], "bonds_at_the_saddle": "Mo–C 3.49 Å", "log10_prefactor": 13.8}, {"step": "Mo(CH2CHCH2)Cp(CO)2* → MoCp(CO)2* + CH2CHCH2*", "values": "as above"}, {"step": "Mo(CH2CHCH2)Cp(CO)2* → Mo(CH2CHCH2)Cp(CO)2(g)", "rev-vdW-DF2": [5.69, 5.69, -42.1, -31.1, -23.4], "r²SCAN+rVV10": [6.36, 6.36, -49.2, -37.0, -28.5], "optB88-vdW": [5.18, 5.18, -36.7, -26.6, -19.6], "RPBE": [2.35, 2.35, -6.6, -1.8, 1.5], "log10_prefactor": 18.9}], "H2*": [{"step": "H2* → 2 H*", "values": "as above"}, {"step": "H2* → H2(g)", "values": "as above"}], "CH2CHCH2*": [{"step": "CH2CHCH2* → CH2CCH2* + H*", "values": "as above"}], "(Cp)*": [{"step": "(Cp)* → cyclo[CCHCHCHCH]* + H*", "rev-vdW-DF2": [-0.28, 0.66, 6.9, 8.0, 8.7], "r²SCAN+rVV10": [-0.35, 0.7, 6.6, 7.7, 8.4], "optB88-vdW": [-0.29, 0.69, 6.7, 7.7, 8.5], "RPBE": [-0.28, 0.68, 6.7, 7.8, 8.6], "bonds_at_the_saddle": "C–H 1.63 Å", "log10_prefactor": 13.8}], "CO*": [{"step": "CO* → C* + O*", "rev-vdW-DF2": [-1.35, 0.55, 7.0, 7.9, 8.6], "r²SCAN+rVV10": [-1.5, 0.56, 6.8, 7.8, 8.5], "optB88-vdW": [-1.36, 0.54, 7.1, 8.0, 8.7], "RPBE": [-1.21, 0.62, 6.2, 7.3, 8.1], "bonds_at_the_saddle": "C–O 1.81 Å", "log10_prefactor": 12.8}, {"step": "CO* → CO(g)", "values": "as above"}]}, "the_precursor_alone": {"about": "One dose and purge of the precursor on the clean face at 400 °C, in rev-vdW-DF2's simulation.", "gases_given_off_less_taken_up_per_nm2": {"H2(g)": 5.9, "CO(g)": 2.3, "Mo(CH2CHCH2)Cp(CO)2(g)": -1.4, "CH2CCH2(g)": 0.49}, "left_on_each_nm2": {"C*": 4.4, "C2*": 2.9, "O*": 0.51}, "one_of_its_routes": "Mo(CH2CHCH2)Cp(CO)2(g) → Mo(s) + CH2CCH2(g) + 2 CO(g) + 3 H2(g) + 2 C2* + C*", "steps": [{"step": "Mo(CH2CHCH2)Cp(CO)2(g) → Mo(CH2CHCH2)Cp(CO)2*", "values": "as above"}, {"step": "Mo(CH2CHCH2)Cp(CO)2* → Mo(CH2CHCH2)(CO)2* + (Cp)*", "values": "as above"}, {"step": "Mo(CH2CHCH2)(CO)2* → Mo(CH2CHCH2)(CO)* + CO*", "rev-vdW-DF2": [-0.01, 0.52, 7.4, 8.3, 8.9], "r²SCAN+rVV10": [0.0, 0.53, 7.2, 8.2, 8.8], "optB88-vdW": [-0.02, 0.57, 6.8, 7.8, 8.5], "RPBE": [-0.06, 0.6, 6.5, 7.5, 8.3], "bonds_at_the_saddle": "Mo–C 3.05 Å", "log10_prefactor": 12.8}, {"step": "Mo(CH2CHCH2)(CO)* → Mo(CO)* + CH2CHCH2*", "rev-vdW-DF2": [0.13, 0.57, 6.6, 7.6, 8.4], "r²SCAN+rVV10": [0.14, 0.59, 6.4, 7.5, 8.2], "optB88-vdW": [0.14, 0.64, 5.8, 7.0, 7.8], "RPBE": [0.15, 0.75, 4.7, 6.1, 7.0], "bonds_at_the_saddle": "Mo–C 3.17 Å", "log10_prefactor": 12.6}, {"step": "(Cp)* → cyclo[CCHCHCHCH]* + H*", "values": "as above"}, {"step": "cyclo[CCHCHCHCH]* → CHCHCHCHC*", "values": "as above"}, {"step": "CHCHCHCHC* → CHCHC* + C2H2*", "values": "as above"}, {"step": "CH2CHCH2* → CH2CCH2* + H*", "values": "as above"}, {"step": "CH2CCH2* → CH2CCH2(g)", "values": "as above"}, {"step": "CHCHC* → CHC* + CH*", "values": "as above"}, {"step": "Mo(CO)* → Mo* + CO*", "rev-vdW-DF2": [0.22, 0.49, 8.0, 9.0, 9.7], "r²SCAN+rVV10": [0.35, 0.66, 6.2, 7.5, 8.4], "optB88-vdW": [0.16, 0.35, 9.5, 10.2, 10.7], "RPBE": [0.07, 0.07, 12.4, 12.6, 12.8], "bonds_at_the_saddle": "Mo–C 2.79 Å", "log10_prefactor": 13.3}, {"step": "C2H2* → CHC* + H*", "values": "as above"}, {"step": "CHC* → C2* + H*", "times": "2", "values": "as above"}, {"step": "CO* → CO(g)", "times": "2", "values": "as above"}, {"step": "CH* → C* + H*", "values": "as above"}, {"step": "2 H* → H2*", "times": "3", "values": "as above"}, {"step": "H2* → H2(g)", "times": "3", "values": "as above"}, {"step": "Mo* → Mo(s)", "values": "as above"}]}, "by_thermodynamics": {"about": "Each reactant's most favourable overall reaction by itself or with the film, whatever its rate, among the calculated solids and this network's gases, by rev-vdW-DF2's free energy at 300 °C.", "Mo(CH2CHCH2)Cp(CO)2": {"reaction": "20 Mo(s) + Mo(CH2CHCH2)Cp(CO)2(g) → 10 Mo2C(s) + MoO2(s) + 5 H2(g)", "electronic energy, and free energy at 200, 300 and 400 °C with each gas at 1 bar, in eV": {"rev-vdW-DF2": [-9.21, -12.23, -12.58, -12.96], "r²SCAN+rVV10": [-8.45, -11.48, -11.83, -12.21], "optB88-vdW": [-8.87, -11.89, -12.24, -12.62], "RPBE": [-5.31, -8.34, -8.69, -9.06]}, "agreement": "The functionals agree on the sign at 300 °C, where they differ by up to 3.89 eV, or 34% of its mean size."}, "H2": "none"}, "decomposition_in_the_gas": {"method": "Single points in Gaussian bases in our DFT code, on PBE0-D3(BJ) structures, for the single steps that a search with the learned potential OrbMol-v2 found likeliest. Saddles have transition-state theory's rates, and bonds that break without one a ceiling, from rejoining at every collision. The rates are for 10 Pa of the vapour in 100 Pa of N2, and are forward ones alone, so less is lost where the products rejoin. Surfaces, chains and routes of several steps aren't counted, and can be far faster. Against 5 measured rates of silanes' and aluminium alkyls' eliminations at high pressure, the rates were off by a mean factor of 18.1 in ωB97M-V, 19.8 in PBE0-D3(BJ) and 86.0 in r²SCAN-D4. As free-energy barriers, in ωB97M-V, 8 differences between them of over 0.2 eV (0.68 on average) were 29% off, and 100% had the right sign. So ωB97M-V missed our pass mark (tenfold, with differences under 50% off and 85% right in sign). No transition metal's rate was checked, nor the slowing at low pressure. These rates aren't in the simulation.", "Mo(CH2CHCH2)Cp(CO)2": {"fastest_at_400_°C": "Mo(CH2CHCH2)Cp(CO)2 → Mo(CH2CHCH2)Cp(CO) + CO", "log10 of a ceiling on the calculated channels' forward rate per second at 200, 300 and 400 °C": {"ωB97M-V": [-2.1, 1.5, 4.0], "PBE0-D3(BJ)": [-6.0, -1.7, 1.3], "r²SCAN-D4": [-6.8, -2.4, 0.7], "ωB97M(2)": [-4.1, -0.2, 2.6], "CCSD(T)": [-3.4, 0.4, 3.1]}}, "H2": {"fastest_at_400_°C": "H2 → 2 H", "log10 of a ceiling on the calculated channels' forward rate per second at 200, 300 and 400 °C": {"ωB97M-V": [-39.8, -31.6, -25.8], "PBE0-D3(BJ)": [-38.0, -30.1, -24.5], "r²SCAN-D4": [-39.4, -31.3, -25.6], "ωB97M(2)": [-39.8, -31.6, -25.8], "CCSD(T)": [-40.2, -31.9, -26.1]}}}}, "simulated_growth": {"about": "Simulated every 25 °C. Growth is the metal's atoms a nm² in the last cycle, and counts from 0.15. It's unlimited, as in chemical vapour deposition, if it's over 30 or if a dose of the precursor by itself still deposits over a quarter as much after 200 to 1,900 s of it, on the shared steps, which lack any traps or routes that this cycle's add. That deposit may then still be changing, by tenfold or more. What one reactant deposits otherwise is named at about that share, and etching is a net loss of the metal. Such rates assume an endless supply of gas. Self-limited growth needn't be saturated, since the cycle may clear the residues that stop a reactant by itself. A window is where growth is self-limited, the metal's share of the deposit is within 9 at.% of the film's, the precursor doesn't go on depositing with its residues, and no foreign solid is named. One is named only if it's favoured at the end of every dose (in unlimited growth, of the precursor's), among the elements and the incomplete set of compounds, nearly all binary, that were calculated. The face also has to hold over one atom a nm² of each of its foreign elements, even if only in whole ligands, so a solid may be favoured within a window too. Of several, the one that gains most for each of its atoms is named, though another may be more stable. All four functionals put every checked deposition from a halide, a carbonyl or RuO4 too far uphill, by about half of its enthalpy's mean size, so a lack of growth, or etching, may be false even where they agree.", "doubt": "In the model all sites are alike, and each fragment and top has the best place that was found, so on this face every site can act as the step's edge, and the terraces have no paths of their own. As the precursor lands, a ligand already lets go of much of its hold on the metal, so its binding includes that, and its first barriers aren't those of the whole molecule. Whether a search finds such a form is partly chance, and can make similar precursors' binding differ by over 2 eV. The precursor's carbon has no sink in the model's main runs, so any that stays shuts the face, and limits the growth by assumption. A lack of deposition by the precursor alone, or a window's upper end, is therefore no sign that it's stable. In the other limit, if its carbon can also become graphite with no barrier, which may be too easy, the precursor alone first goes on depositing at 150 °C in rev-vdW-DF2. Only bare C atoms and chains become graphite, so any other fragments can jam the face, and delay that by over 100 K. Near or below the simulated amounts of C*, DFT's layers rebuild the face or react, so their saturation is unsure, and a real face may go on reacting.", "rev-vdW-DF2": {"outcomes": {"50 to 475 °C": "no growth of Mo, with solid C favoured", "500 to 550 °C": "self-limited growth, with solid C favoured", "575 to 650 °C": "self-limited growth, with solid MoC favoured"}, "°C": [100, 150, 200, 250, 300, 350, 400], "Mo in a cycle": [0, 0, 0.0063, 0.0075, 0.01, 0.018, 0.05], "Mo from the precursor alone, with no sink for its carbon": [0, 0, 0, 0, 0, 0, 0], "Mo from the precursor alone, if its residues can form solids, and its carbon graphite, with no barrier": [0, 0.82, 0.11, 0.025, 0.89], "still_changing_in_the_last_cycle": "75 °C", "C left in broken ligands by its first dose": [6.2, 15, 14, 13, 11, 10, 10], "at_400_°C_where_the_cycles_give_no_growth": {"left_on_each_nm2": {"C*": 3.1}, "most_limiting_step": "C2H2* → C2H2(g), in the dose and purge of H2. Its barrier on the bare face is 3.84 eV. Made ten times faster both ways, it raises the growth a few cycles later from 0.05 to 0.14, the most of 19 tried that pile up no residue. Over the last 20 of 200 more cycles the mean growth is 0.14 with that haste, and 0.05 without."}}, "r²SCAN+rVV10": {"outcomes": {"50 to 425 °C": "no growth of Mo, with solid C favoured", "450 to 575 °C": "self-limited growth, with solid C favoured", "600 to 650 °C": "self-limited growth, with solid MoC favoured"}, "°C": [100, 150, 200, 250, 300, 350, 400], "Mo in a cycle": [0, 0, 0.028, 0.053, 0.064, 0.071, 0.1], "Mo from the precursor alone, with no sink for its carbon": [0.017, 0, 0, 0, 0, 0, 0], "Mo from the precursor alone, if its residues can form solids, and its carbon graphite, with no barrier": [0.0068, 1.8, 1.7, 0.14, 0.12], "still_changing_in_the_last_cycle": "100 °C", "C left in broken ligands by its first dose": [12, 14, 14, 12, 11, 11], "at_400_°C_where_the_cycles_give_no_growth": {"left_on_each_nm2": {"C2*": 5.5, "C*": 1.3}, "most_limiting_step": "CH3* → CH3(g), in the dose and purge of H2. Its barrier on the bare face is 2.82 eV. Made ten times faster both ways, it raises the growth a few cycles later from 0.1 to 0.2, the most of 22 tried that pile up no residue. Over the last 20 of 200 more cycles the mean growth is 0.2 with that haste, and 0.1 without."}}, "optB88-vdW": {"°C": [100, 150, 200, 250, 300, 350, 400], "Mo in a cycle": [0, 0, 0, 0.012, 0.028, 0.065], "Mo from the precursor alone, with no sink for its carbon": [0.0083, 0, 0, 0, 0, 0, 0], "Mo from the precursor alone, if its residues can form solids, and its carbon graphite, with no barrier": [0.01, 0.49, 0.028, 0.024, 0.79], "earlier_cycles_that_did_grow_where_the_last_doesn't,_if_ten_or_more": {"125 °C": 11}, "C left in broken ligands by its first dose": [15, 15, 12, 11, 10, 9.9], "at_400_°C_where_the_cycles_give_no_growth": {"left_on_each_nm2": {"C2*": 4.4, "C*": 2.9}, "most_limiting_step": "C2H2* → C2H2(g), in the dose and purge of H2. Its barrier on the bare face is 3.67 eV. Made ten times faster both ways, it raises the growth a few cycles later from 0.065 to 0.16, the most of 17 tried that pile up no residue. Over the last 20 of 200 more cycles the mean growth is 0.16 with that haste, and 0.065 without."}}, "RPBE": {"outcomes": {"50 to 175 °C": "no growth of Mo, with solid Mo2C favoured", "200 to 250 °C": "no growth of Mo, with solid C favoured", "275 to 300 °C": "no growth of Mo, with solid Mo2C favoured", "325 °C": "no growth of Mo, with solid C favoured", "350 to 650 °C": "no growth of Mo, with solid Mo2C favoured"}, "°C": [100, 150, 200, 250, 300, 350, 400], "Mo in a cycle": [0.0095, 0, 0, 0, 0, 0, 0], "Mo from the precursor alone, with no sink for its carbon": [0, 0, 0, 0, 0.012, 0, 0], "Mo from the precursor alone, if its residues can form solids, and its carbon graphite, with no barrier": [0, 0, 0, 18, 15], "still_changing_in_the_last_cycle": "150 to 175 °C", "earlier_cycles_that_did_grow_where_the_last_doesn't,_if_ten_or_more": {"175 °C": 19}, "C left in broken ligands by its first dose": [7.1, 9.0, 8.7], "at_400_°C_where_the_cycles_give_no_growth": {"left_on_each_nm2": {"C*": 4.4, "C2*": 2.8}, "most_limiting_step": "C2H2* → C2H2(g), in the dose and purge of H2. Its barrier on the bare face is 3.15 eV. Made ten times faster both ways, it raises the growth a few cycles later from 0.0038 to 0.013, the most of 21 tried that pile up no residue. Over the last 20 of 200 more cycles the mean growth is 0.013 with that haste, and 0.0038 without."}}, "rev-vdW-DF2, if every adsorbate crowds every other": {"50 to 475 °C": "no growth of Mo, with solid C favoured", "500 to 550 °C": "self-limited growth, with solid C favoured", "575 to 650 °C": "self-limited growth, with solid MoC favoured"}}, "one_simulated_cycle": {"about": "Cycle 6 of rev-vdW-DF2's simulation at 500 °C, on each nm². Only the largest amounts are given.", "doses": [{"dose": "Mo(CH2CHCH2)Cp(CO)2", "gases_given_off_less_taken_up": {"H2(g)": 0.47, "CO(g)": 0.31, "Mo(CH2CHCH2)Cp(CO)2(g)": -0.16, "CH2CCH2(g)": 0.15}, "left_after_its_purge": {"C2*": 4.3, "C*": 3.2}}, {"dose": "H2", "gases_given_off_less_taken_up": {"H2(g)": -0.41, "C2H2(g)": 0.38, "CH4(g)": 0.0091}, "left_after_its_purge": {"C*": 4.0, "C2*": 3.5}}]}, "simulated_window_up_to_400_°C": {"rev-vdW-DF2": "none", "r²SCAN+rVV10": "none", "optB88-vdW": "none", "RPBE": "none", "agreement": "No functional has one.", "rev-vdW-DF2, if every adsorbate crowds every other": "none"}}